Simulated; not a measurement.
{"formula": "Ba2SnSbAs", "space_group": "P2_1/m", "property": "electric field gradients and quadrupole couplings", "method": {"name": "r²SCAN+rVV10", "program": "dft", "known_error": "In our tests on 74 crystals, 83 quadrupole couplings of various elements lay typically 10% from the measured ones, and within 25% four times in five, though small ones can be far off."}, "notes": ["The gradients are for atoms at rest. Vzz is the tensor's principal value of largest size. A coupling is the size of eQVzz/h, for the isotope's tabulated quadrupole moment Q (Stone, IAEA, INDC(NDS)-0833, 2021). A site's number counts its element's sites in the structure's order.", "Spin–orbit coupling is left out, which can move the gradients at and beside Sn and Sb. In our tests it moved some heavy elements' by next to nothing, and Bi's in Bi₂Se₃ by over half."], "caution": "The crystal's structure or ground state is in some doubt; see the notes after the results.", "values": {"sites": {"Ba1": {"Vzz_1e21_V_per_m2": 4.74, "asymmetry": 0.28, "isotope": "137Ba", "quadrupole_coupling_size_MHz": 27.0, "highest_NQR_line_MHz": 13.7}, "Ba2": {"Vzz_1e21_V_per_m2": -6.9, "asymmetry": 0.08, "isotope": "137Ba", "quadrupole_coupling_size_MHz": 39.4, "highest_NQR_line_MHz": 19.7}, "Sn": {"Vzz_1e21_V_per_m2": -12.2, "asymmetry": 0.14}, "Sb": {"Vzz_1e21_V_per_m2": -30.6, "asymmetry": 0.55, "isotope": "121Sb", "quadrupole_coupling_size_MHz": 401, "highest_NQR_line_MHz": 114}, "As": {"Vzz_1e21_V_per_m2": 17.2, "asymmetry": 0.09, "Vzz_axis": "towards a neighbouring Sn", "isotope": "75As", "quadrupole_coupling_size_MHz": 129, "highest_NQR_line_MHz": 64.8}}}, "structure": {"cell": {"a": 7.517, "b": 4.628, "c": 11.567, "beta": 107.7}, "sites": [["Ba", "2e", 0.1732, 0.25, 0.3837], ["Ba", "2e", 0.7651, 0.25, 0.0085], ["Sn", "2e", 0.315, 0.25, 0.7782], ["Sb", "2e", 0.6734, 0.25, 0.3732], ["As", "2e", 0.9818, 0.25, 0.8183]], "relaxed_in": "r²SCAN+rVV10", "starting_structure": "a calculated one from the Alexandria database"}, "ground_state": {"method": "r²SCAN+rVV10", "program": "dft", "energy_above_hull_meV_per_atom": 58, "magnetic_order": "none"}, "notes_on_the_results": {"notes": ["By Löwdin's projections, As's p orbital along the axis of Vzz holds 1.12 electrons, and the two across it 1.40 each on average. These counts move charge from anions to cations, so they compare only between sites with like neighbours, and to about 0.03 electron. In our tests such counts followed large changes of a gradient, but not always those of about 10%.", "The remaining notes are on the crystal's structure and ground state.", "In r²SCAN+rVV10, a gap as narrow as this crystal's is often half the real one, or less."]}, "run_times": {"this_property": ["r²SCAN+rVV10 single point with electric field gradients (10 atoms, 270 k-points): 28 s on 16 vCPUs (AMD EPYC).", "r²SCAN+rVV10 single point (10 atoms, 270 k-points): 25 s on 16 vCPUs (AMD EPYC).", "Together these used 14 vCPU-minutes."]}}